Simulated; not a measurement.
{"formula": "HgCd2O3", "space_group": "R-3m", "property": "point defect", "of": {"defect": "Hg on Cd's site"}, "method": {"name": "r²SCAN supercell at one k-point, searched from several starting structures in PBEsol, relaxed in VASP, given its energies by single points in our DFT code, corrected for its size, and set against HSE06's band edges", "program": "VASP 6.6.1 for the supercells' structures, with our DFT code for their energies, our DFT code for the band edges and the permittivity, and pydefect 0.10.1 for the correction", "known_error": "This sort of defect wasn't checked systematically, but donors' levels deeper than 0.1 eV were 0.4 eV from measured ones on average, and anion vacancies' 0.6 eV, and localised holes were up to 0.8 eV too deep; formation energies were 0.5 eV off for Schottky and Frenkel pairs, nearly all in halides, and a like calculation of neutral oxygen vacancies was 0.8 eV off. All those tests but the oxygen vacancies' had VASP's energies for the supercells, and not our DFT code's. The cells weren't relaxed again in our DFT code, which would usually change the energies only slightly."}, "notes": ["Charges from +2 to −2 were calculated, in a supercell of 54 atoms whose images lie 10.3 Å apart. There, at one mean-value k-point, away from Γ, VASP relaxed 17 defect structures with PBEsol, and then, with r²SCAN, the best at each charge that the defect held. A relaxation stops, often at its first step in the second functional, once it is predicted to gain under 4 meV more in the first or 8 meV in the second, and that gain is counted. One that runs out of steps may have up to 50 meV left. The size correction (after Kumagai and Oba) uses a static permittivity of 11.8 to 12.6 by axis.", "The remaining notes are on the crystal's structure and ground state.", "The gap of an oxide of Zn, Cd, In or tetravalent Sn in r²SCAN is often half the real one."], "caution": "Some of these results are doubtful; see the notes after them.", "structure": {"cell": {"a": 3.42, "c": 26.827}, "sites": [["Hg", "3a", 0, 0, 0], ["Cd", "6c", 0, 0, 0.2161], ["O", "3b", 0, 0, 0.5], ["O", "6c", 0, 0, 0.0736]], "relaxed_in": "r²SCAN", "starting_structure": "a calculated one from the Alexandria database"}, "values": {"host_band_gap_eV": 1.31, "stable_charges": [1, 0], "transition_levels": [{"charges": "+1/0", "above_valence_band_eV": 0.29, "below_conduction_band_eV": 1.02}], "formation_energy_with_fermi_level_at_valence_band_top_eV": {"+1": 0.23, "0": 0.53}, "formation_energy_with_fermi_level_in_mid_gap_eV": 0.53, "growth_for_these_energies": {"chemical_potentials_from_elements_at_0_K_eV": {"Hg": 0.0, "Cd": -1.61}, "in_equilibrium_with": ["the phases into which the crystal would decompose, in its place", "elemental Hg", "solid CdO from the Materials Project", "solid HgCdO₂ from the Materials Project"]}, "unpaired_electrons": {"+1": 1, "0": 0}}, "ground_state": {"method": "r²SCAN", "program": "our DFT code", "energy_above_hull_meV_per_atom": 7, "magnetic_order": "none"}, "notes_on_the_results": {"notes": ["Aligned by the mean electrostatic potential, HSE06's valence-band top lies 0.66 eV below r²SCAN's, and its conduction-band bottom 0.26 eV above r²SCAN's, whose gap is 0.39 eV with the supercell's settings. These values leave out spin–orbit coupling, which widens the ground state's gap by 0.03 eV. Unless it is said below, a deep level stays put while those edges move, so its depth changes by that edge's shift.", "The formation energies and levels are from single points in our DFT code with r²SCAN, at the same k-point, on the structures that VASP relaxed: the perfect cell's and the defect's at charges of +2, +1 and 0, and also as the trapped hole distorts it. The elements' energies are our DFT code's too, as the chemical potentials are. The structures, the spins, the orbitals that decide which states count and the relaxation that follows a capture are VASP's. So are r²SCAN's own gap and band edges above.", "At the level (+1/0) the hole is localised on and around one Hg (one with 6 O neighbours). Its energy is taken from the orbital that it empties, in the distorted cell with that orbital filled, since r²SCAN would spread it out, and moves with the valence-band top from r²SCAN to HSE06. In our tests holes that spread this far over their neighbours came out 0.2 to 0.3 eV too deep in a cell of the usual size.", "At a charge of 0, it has 6 O at 2.34 to 2.44 Å, where Cd had 6 O at 2.30 to 2.38 Å. At a charge of +1 the defect has the localised hole. 27% of its orbital is on one Hg, with 50% in all on four O nearby. The Hg's 6 bonds to O, of 2.34 to 2.44 Å, change by between −0.24 and +0.09 Å.", "By these energies the crystal can't form from O₂ at 1000 K and 1 bar (−1.10 eV for O), so, of the growths that its competing phases allow, the one that needs the least of that gas is taken, whether or not it is the best. These energies put the crystal 7 meV per atom above its competing phases of other formulas, which is within the functional's error, so it is taken as level with them, which narrows the chemical potentials' range or fixes them.", "The following capture's numbers are only for information, and aren't settled, since the carrier is loosely trapped, and in GaN such a one's emission came out 0.8 eV too low. At a charge of +1 the defect can capture an electron from the conduction-band bottom, which frees 1.02 eV. The atoms then move, by 3.3 amu^½ Å in mass-weighted distance, and give 0.52 eV to phonons, so the emission peaks at 0.50 eV. Of that relaxation, 0.17 eV is the correction for the cell's size, mostly for the ions' polarisation beyond it. The motion and its forces are only those within the cell. By the forces that set off that motion, the phonons' mean energy is 46 meV, and so the Huang–Rhys factor is 11. That makes the band 0.36 eV wide at half its height in the cold, and 0.43 eV at 300 K. The two states' parabolas cross 0.12 eV up, which is the classical barrier to capture without light. Any error in HSE06's gap passes into these energies.", "At a charge of +1 the hole is no deeper than so loose a carrier can come out too deep, so it may not be localised at all. An electron that might trap itself beside it wasn't sought. Only the nearest neighbours are listed, so longer bonds may be left out."]}, "run_times": {"this_property": ["Our DFT code, r²SCAN single point, 6 runs: from 15 s (6 atoms, 98 k-points) to 72 s (54 atoms, 1 k-point, spin-polarised, charged cell) on 4 vCPUs (Intel Xeon), summing to 4.0 min.", "Our DFT code, HSE06 single point with band energies, 2 runs (6 atoms, 169 k-points): 24 s (bands at 1 k-point) and 40 s (bands at 3 k-points) on 16 vCPUs (AMD EPYC).", "Our DFT code, r²SCAN single point with band energies, 2 runs (6 atoms, 432 k-points): 6 s (bands at 4 k-points) and 12 s (bands at 19 k-points) on 4 vCPUs.", "Our DFT code, r²SCAN DFPT Γ-point phonons, permittivity and Born charges with their ground state (6 atoms, 512 k-points, 1,352-point k-mesh for the density and further k-points of its own for the field's response): 15 min on 4 vCPUs (Intel Xeon Platinum 8488C).", "pydefect, finite-size charge corrections, 20 runs: 2 to 4 s each on 4 vCPUs, summing to 48 s.", "Its runs, timed or not, include those on the perfect crystal, and any on an element, but not those behind its hull of competing phases."]}}